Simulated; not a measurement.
{"formula": "Ca5MnS6", "space_group": "C2/m", "property": "lattice thermal conductivity", "of": {"temperature_K": 300}, "method": {"name": "the phonons' Boltzmann equation with three-phonon, four-phonon and isotope scattering but none by spins, and wave-like tunnelling between branches, on forces from r²SCAN", "program": "The DFT code, phono3py 4.13 and FourPhonon 1.3, with our own scripts for the force constants", "known_error": "In our test of r²SCAN near 300 K on 44 crystals that are bonded in three dimensions, it lay typically 13% above single crystals' measured values and 50% above polycrystals', and one in ten was off by a factor of 2. None of those was a metal or a magnet, or held hydrogen."}, "notes": ["The crystal is taken as perfectly ordered, and any mixing of its elements on one kind of site, as in a solid solution, would usually lower the conductivity, and greatly if their masses differ widely.", "The conductivity is a mean over directions, for the perfect lattice as it is at 0 K, whether or not that survives to this temperature.", "The force constants were fitted to the forces in 58 randomly displaced supercells, with Born charges found by perturbation theory with PBEsol+U, on the crystal as relaxed in that, with a U of 3.9 eV on Mn.", "The forces are those of the antiferromagnetic state that was calculated, at 0 K. Heat that the spins carry is left out, and so is their scattering of phonons. That scattering would lower the lattice's part, above all where the spins are disordered. In our test at 300 K, MnF₂, MnO and MnTe, and NiO and Fe₂O₃ with a U, came out at 0.7 to 1.4 times their measured conductivities, but Cr₂O₃ at 3.4 times.", "The strongest bonds set the cubic forces' share, which says little of a loosely held atom.", "The carriers' medians are weighted by the heat that each mode carries, and that of the free path needn't be the product of the other two. These medians follow whichever modes still carry the heat, so more scattering can raise them.", "Branches are counted from the lowest at each wavevector.", "The phonons' mesh has 810 wavevectors, and a listed mode's share of the heat is that of all its equivalent wavevectors together. The modes nearest Γ also stand for the longer waves that the mesh misses, so their shares, and those of the lowest frequencies, depend on the mesh. The four-phonon rates are sampled at random, so the lifetime and share of a mode that is scattered mostly that way can be far off.", "Tunnelling between branches is in the conductivity, and is left out of the shares of the heat and of the medians.", "This cell is nearly made up of copies of a smaller one, whose branches it folds together, so tunnelling's share isn't settled. In our test, on structures that a learned potential relaxed and with its forces, practically pure MgO, Si and AlN in cells of 16 to 64 atoms got 11 to 25% less conductivity than in their own cells, and up to 22% of it counted as tunnelling, against under 1%.", "The heat capacity and the diffusivity too are the vibrations' alone.", "Wavevectors q are in the reciprocal axes of the conventional cell. After ≡ comes the shortest equivalent one.", "The remaining notes are on the crystal's structure and ground state.", "r²SCAN can choose the wrong magnetic order, or give one to a crystal that really has none."], "caution": "The crystal's structure or ground state is in some doubt; see the notes after the results.", "values": {"conductivity_W_per_m_K": 3.6, "conductivity_by_axis_W_per_m_K": {"a": 3.7, "b": 3.4, "c": 3.7}, "principal_conductivities_W_per_m_K": [3.4, 3.5, 3.8], "isotopically_pure_conductivity_W_per_m_K": 3.6, "conductivity_in_100_nm_grains_W_per_m_K": 2.6, "conductivity_by_axis_within_one_100_nm_grain_W_per_m_K": {"a": 2.7, "b": 2.4, "c": 2.8}, "frequency_below_which_heat_is_carried_in_100_nm_grains_cm-1": {"50%": 135, "90%": 279}, "percent_of_heat_by_the_lowest_three_branches_in_100_nm_grains": 37, "lattice_thermal_diffusivity_mm2_per_s": 2.1, "isochoric_heat_capacity_MJ_per_m3_K": 1.73, "heat_carriers": {"median_free_path_nm": 12, "median_speed_km_per_s": 3.2, "median_lifetime_ps": 4.4, "percent_of_heat_capacity_that_carries_half_the_heat": 0.99}, "frequency_below_which_heat_is_carried_cm-1": {"50%": 66, "90%": 251}, "percent_of_heat_by_frequency_cm-1": {"0 to 50": 40, "50 to 100": 14, "100 to 150": 17, "150 to 200": 9, "200 to 250": 9, "250 to 300": 7, "over 300": 3}, "percent_of_heat_by_branch": {"1": 30, "2": 11, "3": 13, "4": 1, "5": 1, "6": 3, "7 to 36": 41}, "modes_that_carry_the_most_heat": [{"branch": 1, "at": "q = (0, 1/5, 0)", "equivalent_wavevectors": 2, "frequency_cm-1": 20, "speed_km_per_s": 3.6, "lifetime_ps": 150, "percent_of_heat": 4.5}, {"branch": 1, "at": "q = (1/9, 1/5, 0)", "equivalent_wavevectors": 4, "frequency_cm-1": 28, "speed_km_per_s": 3.5, "lifetime_ps": 72, "percent_of_heat": 3.4}, {"branch": 1, "at": "q = (1/9, 0, −1/9)", "equivalent_wavevectors": 2, "frequency_cm-1": 24, "speed_km_per_s": 3.5, "lifetime_ps": 120, "percent_of_heat": 3.3}, {"branch": 2, "at": "q = (1/9, 0, −1/9)", "equivalent_wavevectors": 2, "frequency_cm-1": 24, "speed_km_per_s": 3.5, "lifetime_ps": 120, "percent_of_heat": 3.3}, {"branch": 1, "at": "q = (0, 1/5, 1/9)", "equivalent_wavevectors": 4, "frequency_cm-1": 29, "speed_km_per_s": 3.5, "lifetime_ps": 61, "percent_of_heat": 3.0}, {"branch": 3, "at": "q = (0, 0, 1/9)", "equivalent_wavevectors": 2, "frequency_cm-1": 36, "speed_km_per_s": 6.2, "lifetime_ps": 30, "percent_of_heat": 2.7}, {"branch": 3, "at": "q = (1/9, 0, 0)", "equivalent_wavevectors": 2, "frequency_cm-1": 36, "speed_km_per_s": 6.2, "lifetime_ps": 30, "percent_of_heat": 2.6}, {"branch": 1, "at": "q = (1/9, 1/5, 1/9)", "equivalent_wavevectors": 4, "frequency_cm-1": 38, "speed_km_per_s": 3.3, "lifetime_ps": 57, "percent_of_heat": 2.0}], "heat_capacity_weighted_anharmonic_linewidth_percent_of_frequency": 3.8, "that_linewidth_without_four_phonon_scattering_percent": 2.5, "cubic_forces_at_classical_thermal_displacements_percent_of_harmonic": 17, "four_phonon_percent_of_heat_carrying_phonons_scattering": 20, "tunnelling_percent_of_conductivity": null}, "structure": {"cell": {"a": 6.878, "b": 11.918, "c": 6.876, "beta": 109.46}, "sites": [["Ca", "2a", 0, 0, 0], ["Ca", "4g", 0, 0.333, 0], ["Ca", "4h", 0, 0.1665, 0.5], ["Mn", "2d", 0, 0.5, 0.5], ["S", "4i", 0.2593, 0, 0.7417], ["S", "8j", 0.2425, 0.3387, 0.7438]], "relaxed_in": "r²SCAN", "starting_structure": "a calculated one from the Alexandria database"}, "ground_state": {"method": "r²SCAN", "program": "dft", "energy_above_hull_meV_per_atom": 38, "magnetic_order": "antiferromagnetic"}, "notes_on_the_results": {"notes": ["The direction of the lowest principal value lies along b.", "The conductivity would be 25% higher without four-phonon scattering, and unchanged in the relaxation-time approximation.", "Our own correction for the longest sound waves, which phono3py's mesh samples poorly, gives 11% of the conductivity.", "The grains' walls are taken to scatter every phonon. The conductivity in grains includes 0.52 W/(m K) of tunnelling, which was calculated again with the walls' scattering added to the modes' widths. The values by axis within one grain include tunnelling.", "Tunnelling isn't calculated again for the mean values without four-phonon scattering and with one isotope of each element, but is held at 0.52 W/(m K).", "By the fitted force constants, the lowest optical mode at Γ is 93 cm⁻¹, with 82% of its kinetic energy on Mn and 11% on Ca; and the lowest mode of the waves that double the cell, at the zone-boundary point q = (1, 0, 0) ≡ (0, 1, 0), is 80 cm⁻¹, with 87% of its kinetic energy on Mn. A mode can be low because its atoms are heavy, so these shares needn't show which atom is held most loosely.", "A separate calculation of its harmonic spectrum, by frozen waves, found no imaginary mode at its own wavevectors.", "The remaining notes are on the crystal's structure and ground state.", "Without a U, the gap in r²SCAN of a compound with moments on an open d shell can be several times too narrow."]}, "run_times": {"this_property": ["Drawing of randomly displaced supercells: 2 s on 4 vCPUs (AMD EPYC).", "r²SCAN single point, 62 runs (spin-polarised): from 25 s (72 atoms, 6 k-points) to 1.9 min (120 atoms, 8 k-points) on 16 vCPUs (AMD EPYC), summing to 59 min.", "PBEsol+U single point (24 atoms, 24 k-points, spin-polarised): 20 s on 4 vCPUs (AMD EPYC).", "PBEsol+U single point (24 atoms, 105 k-points, spin-polarised): 17 s on 16 vCPUs (AMD EPYC).", "PBEsol+U relaxation (24 atoms, 24 k-points, spin-polarised, 5 steps): 13 s on 16 vCPUs (AMD EPYC).", "PBEsol+U single point with band energies, 2 runs (24 atoms, 105 k-points, spin-polarised): 34 s (bands at 28 k-points) and 38 s (bands at 56 k-points) on 16 vCPUs (AMD EPYC).", "PBEsol+U DFPT permittivity and Born charges with their ground state (24 atoms, 30 k-points, further k-points of its own for the field's response, spin-polarised): 89 s on 16 vCPUs (AMD EPYC).", "phono3py and FourPhonon, phonon Boltzmann transport with three-phonon scattering and randomly sampled four-phonon processes, after a fit of force constants to given forces (12 atoms, 810 three-phonon q-points): 9.6 min on 16 vCPUs (AMD EPYC).", "Together these used 19 vCPU-hours."]}}